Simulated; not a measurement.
{"formula": "B6C", "space_group": "R-3m", "property": "shifts of the vibrations at Γ with pressure", "method": {"name": "harmonic modes at Γ, from force constants by perturbation theory in r²SCAN, in cells with 2% less and more volume, with the shape and atoms relaxed", "program": "The DFT code, with our own scripts for the modes and their slopes", "known_error": "In our only test on a metal, Sb, the slope was nearly twice the measured one, while in 14 insulators without moments, half of 62 measured slopes, all under 10 cm⁻¹ per GPa, were met within 0.4."}, "notes": ["A Grüneisen parameter is −d ln ν/d ln V, and a slope is that times the frequency over the bulk modulus, both at zero pressure and 0 K.", "In our tests on 20 non-magnetic metals in r²SCAN, 1.5 times the k-points along each axis changed the highest line's Grüneisen parameter by 3% or less in 18, and by 10 and 14% in the other two.", "In our tests, two codes' Grüneisen parameters differed by up to 0.15 for lines above 170 cm⁻¹, and mostly by up to 0.4 for those from 90 to 150, and none under 90 was compared.", "The k-points can move a metal's low modes far: in our tests a denser mesh raised one by half in one metal, and made a large imaginary one real in another."], "caution": "Some of these results are doubtful; see the notes after them.", "values": {"highest_mode_slope_cm-1_per_GPa": 5.7, "highest_mode_gruneisen_parameter": 1.01, "least_gruneisen_parameter_of_modes_from_50_cm-1": -0.12, "modes": [{"frequency_cm-1": 435, "symmetry": "Eg", "allowed_in": "Raman", "gruneisen_parameter": 0.07, "slope_cm-1_per_GPa": 0.1, "kinetic_energy_and_motion": "B 80%, C 20%"}, {"frequency_cm-1": 475, "symmetry": "Eu", "allowed_in": "infrared", "gruneisen_parameter": 0.92, "slope_cm-1_per_GPa": 2.0, "kinetic_energy_and_motion": "B 98%"}, {"frequency_cm-1": 476, "symmetry": "A2g", "allowed_in": "neither Raman nor infrared", "gruneisen_parameter": -0.12, "slope_cm-1_per_GPa": -0.3, "kinetic_energy_and_motion": "B 100%"}, {"frequency_cm-1": 493, "symmetry": "A1g", "allowed_in": "Raman", "gruneisen_parameter": 0.29, "slope_cm-1_per_GPa": 0.7, "kinetic_energy_and_motion": "C 74%, B 26%"}, {"frequency_cm-1": 512, "symmetry": "A1u", "allowed_in": "neither Raman nor infrared", "gruneisen_parameter": 1.21, "slope_cm-1_per_GPa": 2.9, "kinetic_energy_and_motion": "B 100%"}, {"frequency_cm-1": 521, "symmetry": "Eg", "allowed_in": "Raman", "gruneisen_parameter": 0.17, "slope_cm-1_per_GPa": 0.4, "kinetic_energy_and_motion": "B 79%, C 21%"}, {"frequency_cm-1": 567, "symmetry": "Eu", "allowed_in": "infrared", "gruneisen_parameter": 0.88, "slope_cm-1_per_GPa": 2.3, "kinetic_energy_and_motion": "B 91%"}, {"frequency_cm-1": 587, "symmetry": "A2u", "allowed_in": "infrared", "gruneisen_parameter": 0.31, "slope_cm-1_per_GPa": 0.8, "kinetic_energy_and_motion": "C 66%, B 34%"}, {"frequency_cm-1": 629, "symmetry": "A1g", "allowed_in": "Raman", "gruneisen_parameter": 0.99, "slope_cm-1_per_GPa": 2.9, "kinetic_energy_and_motion": "B 95%"}, {"frequency_cm-1": 633, "symmetry": "A2u", "allowed_in": "infrared", "gruneisen_parameter": 1.55, "slope_cm-1_per_GPa": 4.5, "kinetic_energy_and_motion": "B 98%"}, {"frequency_cm-1": 687, "symmetry": "Eu", "allowed_in": "infrared", "gruneisen_parameter": 0.66, "slope_cm-1_per_GPa": 2.1, "kinetic_energy_and_motion": "B 92%"}, {"frequency_cm-1": 713, "symmetry": "Eg", "allowed_in": "Raman", "gruneisen_parameter": 0.53, "slope_cm-1_per_GPa": 1.8, "kinetic_energy_and_motion": "B 98%"}, {"frequency_cm-1": 741, "symmetry": "Eu", "allowed_in": "infrared", "gruneisen_parameter": 1.58, "slope_cm-1_per_GPa": 5.4, "kinetic_energy_and_motion": "B 97%"}, {"frequency_cm-1": 758, "symmetry": "A2g", "allowed_in": "neither Raman nor infrared", "gruneisen_parameter": 0.95, "slope_cm-1_per_GPa": 3.3, "kinetic_energy_and_motion": "B 100%"}, {"frequency_cm-1": 761, "symmetry": "Eg", "allowed_in": "Raman", "gruneisen_parameter": 1.19, "slope_cm-1_per_GPa": 4.2, "kinetic_energy_and_motion": "B 91%"}, {"frequency_cm-1": 816, "symmetry": "A1g", "allowed_in": "Raman", "gruneisen_parameter": 0.6, "slope_cm-1_per_GPa": 2.2, "kinetic_energy_and_motion": "B 85%"}, {"frequency_cm-1": 817, "symmetry": "Eg", "allowed_in": "Raman", "gruneisen_parameter": 0.82, "slope_cm-1_per_GPa": 3.1, "kinetic_energy_and_motion": "B 97%"}, {"frequency_cm-1": 832, "symmetry": "A1u", "allowed_in": "neither Raman nor infrared", "gruneisen_parameter": 0.98, "slope_cm-1_per_GPa": 3.7, "kinetic_energy_and_motion": "B 100%"}, {"frequency_cm-1": 868, "symmetry": "Eu", "allowed_in": "infrared", "gruneisen_parameter": 0.64, "slope_cm-1_per_GPa": 2.5, "kinetic_energy_and_motion": "B 85%, C 15%"}, {"frequency_cm-1": 874, "symmetry": "A2u", "allowed_in": "infrared", "gruneisen_parameter": 0.66, "slope_cm-1_per_GPa": 2.6, "kinetic_energy_and_motion": "B 84%, C 16%"}, {"frequency_cm-1": 963, "symmetry": "Eg", "allowed_in": "Raman", "gruneisen_parameter": 1.18, "slope_cm-1_per_GPa": 5.2, "kinetic_energy_and_motion": "B 100%"}, {"frequency_cm-1": 974, "symmetry": "A1g", "allowed_in": "Raman", "gruneisen_parameter": 0.89, "slope_cm-1_per_GPa": 4.0, "kinetic_energy_and_motion": "B 95%"}, {"frequency_cm-1": 1038, "symmetry": "A2u", "allowed_in": "infrared", "gruneisen_parameter": 0.95, "slope_cm-1_per_GPa": 4.5, "kinetic_energy_and_motion": "B 100%; stretches B–C"}, {"frequency_cm-1": 1085, "symmetry": "A1g", "allowed_in": "Raman", "gruneisen_parameter": 1.32, "slope_cm-1_per_GPa": 6.6, "kinetic_energy_and_motion": "B 99%"}, {"frequency_cm-1": 1173, "symmetry": "Eu", "allowed_in": "infrared", "gruneisen_parameter": 1.11, "slope_cm-1_per_GPa": 6.0, "kinetic_energy_and_motion": "B 53%, C 47%; stretches B–C"}, {"frequency_cm-1": 1212, "symmetry": "Eg", "allowed_in": "Raman", "gruneisen_parameter": 1.01, "slope_cm-1_per_GPa": 5.7, "kinetic_energy_and_motion": "B 55%, C 45%; stretches B–C"}], "bulk_modulus_GPa": 218, "percent_change_of_axes_for_1_percent_of_volume": {"a": 0.28, "c": 0.44}}, "structure": {"cell": {"a": 5.541, "c": 12.218}, "sites": [["B", "18h", 0.1125, 0.8875, 0.3886], ["B", "18h", 0.1601, 0.8399, 0.1409], ["C", "6c", 0, 0, 0.1307]], "relaxed_in": "r²SCAN", "starting_structure": "a calculated one from the Open Quantum Materials Database"}, "ground_state": {"method": "r²SCAN", "program": "dft", "energy_above_hull_meV_per_atom": 54, "magnetic_order": "none"}, "notes_on_the_results": {"notes": ["If it's really a metal, free electrons largely hide the infrared lines.", "A separate calculation of its harmonic spectrum, by frozen waves, found no imaginary mode at its own wavevectors."]}, "run_times": {"this_property": ["r²SCAN relaxation in a fixed cell, 5 runs (14 atoms, 1,024 k-points): from 8 s (3 steps) to 25 s (4 steps) on 16 vCPUs (Intel Xeon), summing to 73 s.", "r²SCAN DFPT Γ-point phonons with their ground state, 3 runs (14 atoms, 1,024 k-points): 5.9 to 7.0 min each on 16 vCPUs (Intel Xeon), summing to 19 min.", "Together these used 5.4 vCPU-hours."]}}